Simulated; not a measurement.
{"formula": "C6H16Ag2Cl4N2", "space_group": "P2_1/c", "property": "electric field gradients and quadrupole couplings", "method": {"name": "r²SCAN+rVV10", "program": "dft", "known_error": "In our tests on 74 crystals, 83 quadrupole couplings of various elements lay typically 10% from the measured ones, and within 25% four times in five, though small ones can be far off."}, "notes": ["The gradients are for atoms at rest. Vzz is the tensor's principal value of largest size. A coupling is the size of eQVzz/h, for the isotope's tabulated quadrupole moment Q (Stone, IAEA, INDC(NDS)-0833, 2021). A site's number counts its element's sites in the structure's order.", "Our tests had no ²H, and no ¹⁴N in a molecule. Where water or a CH₃, NH₃ or NH₄ group turns, a measured coupling is an average, and can be far smaller.", "The remaining notes are on the crystal's structure and ground state.", "r²SCAN+rVV10 puts Cu's and Ag's filled d levels too high, so such a compound's gap is typically 0.6 to 1.1 eV too narrow, and can close."], "caution": "Some of these results are doubtful; see the notes after them.", "structure": {"cell": {"a": 7.626, "b": 7.679, "c": 12.455, "beta": 119.13}, "sites": [["Ag", "4e", 0.0181, 0.0416, 0.3902], ["C", "4e", 0.2584, 0.0682, 0.1151], ["C", "4e", 0.4175, 0.0068, 0.0847], ["C", "4e", 0.4661, 0.6573, 0.4283], ["N", "4e", 0.3198, 0.5947, 0.4666], ["H", "4e", 0.1504, 0.1535, 0.0427], ["H", "4e", 0.1798, 0.5422, 0.6275], ["H", "4e", 0.21, 0.5184, 0.3977], ["H", "4e", 0.2542, 0.7035, 0.4812], ["H", "4e", 0.3278, 0.1415, 0.2007], ["H", "4e", 0.3822, 0.7241, 0.3405], ["H", "4e", 0.4351, 0.2509, 0.0026], ["H", "4e", 0.4795, 0.0843, 0.8455], ["Cl", "4e", 0.0516, 0.1971, 0.7751], ["Cl", "4e", 0.3112, 0.5619, 0.0946]], "relaxed_in": "r²SCAN+rVV10", "starting_structure": "a measured one from the Crystallography Open Database"}, "values": {"sites": {"Ag": {"Vzz_1e21_V_per_m2": 3.59, "asymmetry": 0.74}, "C1": {"Vzz_1e21_V_per_m2": 1.28, "asymmetry": 0.34}, "C2": {"Vzz_1e21_V_per_m2": 3.77, "asymmetry": 0.29}, "C3": {"Vzz_1e21_V_per_m2": 3.82, "asymmetry": 0.32}, "N": {"Vzz_1e21_V_per_m2": -1.84, "asymmetry": 0.91, "isotope": "14N", "quadrupole_coupling_size_MHz": 0.91, "highest_NQR_line_MHz": 0.888}, "H1": {"Vzz_1e21_V_per_m2": 2.74, "asymmetry": 0.04, "isotope": "2H", "quadrupole_coupling_size_MHz": 0.19, "highest_NQR_line_MHz": 0.144}, "H2": {"Vzz_1e21_V_per_m2": 2.73, "asymmetry": 0.03, "isotope": "2H", "quadrupole_coupling_size_MHz": 0.188, "highest_NQR_line_MHz": 0.143}, "H3": {"Vzz_1e21_V_per_m2": 2.56, "asymmetry": 0.04, "isotope": "2H", "quadrupole_coupling_size_MHz": 0.177, "highest_NQR_line_MHz": 0.135}, "H4": {"Vzz_1e21_V_per_m2": 2.72, "asymmetry": 0.05, "isotope": "2H", "quadrupole_coupling_size_MHz": 0.188, "highest_NQR_line_MHz": 0.143}, "H5": {"Vzz_1e21_V_per_m2": 2.8, "asymmetry": 0.03, "isotope": "2H", "quadrupole_coupling_size_MHz": 0.194, "highest_NQR_line_MHz": 0.147}, "H6": {"Vzz_1e21_V_per_m2": 2.65, "asymmetry": 0.07, "isotope": "2H", "quadrupole_coupling_size_MHz": 0.183, "highest_NQR_line_MHz": 0.141}, "H7": {"Vzz_1e21_V_per_m2": 2.6, "asymmetry": 0.08, "isotope": "2H", "quadrupole_coupling_size_MHz": 0.18, "highest_NQR_line_MHz": 0.138}, "H8": {"Vzz_1e21_V_per_m2": 2.57, "asymmetry": 0.04, "isotope": "2H", "quadrupole_coupling_size_MHz": 0.177, "highest_NQR_line_MHz": 0.135}, "Cl1": {"Vzz_1e21_V_per_m2": 10.3, "asymmetry": 0.43, "Vzz_axis": "at 72° to the line to its nearest atom, an H", "isotope": "35Cl", "quadrupole_coupling_size_MHz": 20.3, "highest_NQR_line_MHz": 10.5}, "Cl2": {"Vzz_1e21_V_per_m2": 6.08, "asymmetry": 0.7, "Vzz_axis": "at 87° to the line to its nearest atom, an H", "isotope": "35Cl", "quadrupole_coupling_size_MHz": 12.0, "highest_NQR_line_MHz": 6.48}}}, "ground_state": {"method": "r²SCAN+rVV10", "program": "dft", "energy_above_hull_meV_per_atom": 81, "magnetic_order": "none"}, "notes_on_the_results": {"notes": ["By Löwdin's projections, Cl1's p orbital along the axis of Vzz holds 1.81 electrons, and the two across it 1.93 each on average; Cl2's p orbital along the axis of Vzz holds 1.83 electrons, and the two across it 1.91 each on average. These counts move charge from anions to cations, so they compare only between sites with like neighbours, and to about 0.03 electron. In our tests an imbalance of under 0.2 electron followed the gradient poorly.", "Where the asymmetry is near 1, Vzz's sign and axis say little.", "The remaining notes are on the crystal's structure and ground state.", "Its volume ends 5% smaller than in the measured structure from which it began. The calculation leaves out thermal and zero-point expansion."]}, "run_times": {"this_property": ["r²SCAN+rVV10 single point with electric field gradients (60 atoms, 60 k-points): 22 s on 16 vCPUs (AMD EPYC).", "r²SCAN+rVV10 single point (60 atoms, 60 k-points): 31 s on 16 vCPUs (AMD EPYC).", "Together these used 14 vCPU-minutes."]}}